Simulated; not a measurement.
{"formula": "C12H18CuN4O4", "space_group": "P2_1", "property": "refractive index and optical absorption", "method": {"name": "r²SCAN+rVV10 by independent particles, moved to HSE06's gap, without excitons, local fields, phonons or spin–orbit coupling", "program": "dft", "known_error": "We have no test on magnets, and in our tests on 54 other crystals with direct gaps over 1.2 eV, it missed the refractive index measured below the gap by 3% on average."}, "notes": ["The onsets share the error of HSE06's gap. In our tests on nine magnetic oxides of copper, HSE06's gap was always wider than the measured one, by 1.4 eV on average.", "Coordinates of k are in the reciprocal axes of the conventional cell.", "The remaining notes are on the crystal's structure and ground state.", "r²SCAN binds monovalent Cu in oxides too weakly against divalent Cu and the metal, by about 0.1 eV for each Cu atom in our test against measurement. So it makes Cu₂O unstable against CuO and Cu, though the real one is stable.", "Without a U, the gap in r²SCAN+rVV10 of a compound with moments on an open d shell can be several times too narrow.", "r²SCAN+rVV10 can choose the wrong magnetic order, or give one to a crystal that really has none."], "caution": "Some of these results are doubtful; see the notes after them.", "structure": {"cell": {"a": 6.645, "b": 10.286, "c": 9.846, "beta": 102.84}, "sites": [["N", "2a", 0.0068, 0, 0.4155], ["N", "2a", 0.0692, 0.6258, 0.8509], ["N", "2a", 0.219, 0.9644, 0.0923], ["N", "2a", 0.2991, 0.8599, 0.3332], ["H", "2a", -0.0062, 0.0742, 0.4819], ["H", "2a", 0.0497, 0.3226, 0.4865], ["H", "2a", 0.0477, 0.7239, 0.8584], ["H", "2a", 0.1131, 0.6478, 0.0697], ["H", "2a", 0.173, 0.9086, 0.5965], ["H", "2a", 0.1935, 0.3994, 0.7439], ["H", "2a", 0.2562, 0.5213, 0.0188], ["H", "2a", 0.2407, 0.6924, 0.7114], ["H", "2a", 0.2256, 0.0916, 0.8076], ["H", "2a", 0.3023, 0.5203, 0.3686], ["H", "2a", 0.3197, 0.4752, 0.6247], ["H", "2a", 0.191, 0.4326, 0.2463], ["H", "2a", 0.2904, 0.2041, 0.0371], ["H", "2a", 0.3555, 0.2775, 0.3608], ["H", "2a", 0.387, 0.5976, 0.8469], ["H", "2a", 0.4146, 0.1585, 0.6297], ["H", "2a", 0.446, 0.8774, 0.9087], ["H", "2a", 0.5111, 0.1689, 0.4272], ["Cu", "2a", 0.1721, 0.0259, 0.2677], ["C", "2a", 0.0558, 0.9714, 0.9874], ["C", "2a", 0.0794, 0.8809, 0.4944], ["C", "2a", 0.1061, 0.5699, 0.9928], ["C", "2a", 0.1968, 0.487, 0.6816], ["C", "2a", 0.2135, 0.7963, 0.4222], ["C", "2a", 0.2367, 0.6059, 0.775], ["C", "2a", 0.3401, 0.1683, 0.8313], ["C", "2a", 0.3662, 0.8649, 0.1079], ["C", "2a", 0.3756, 0.2314, 0.9596], ["C", "2a", 0.4066, 0.8039, 0.2403], ["C", "2a", 0.4484, 0.2042, 0.7311], ["C", "2a", 0.4758, 0.8289, 0.009], ["O", "2a", 0.0234, 0.9049, 0.8774], ["O", "2a", 0.2338, 0.6773, 0.4537], ["O", "2a", 0.3144, 0.4375, 0.3235], ["O", "2a", 0.3736, 0.1824, 0.3691]], "relaxed_in": "r²SCAN+rVV10", "starting_structure": "a measured one from the Crystallography Open Database"}, "values": {"refractive_index_at_long_wavelengths": 1.71, "electronic_permittivity": 2.94, "refractive_index_at_589_nm": 1.75, "refractive_index_at_589_nm_by_polarisation": {"at 28° from a": 1.71, "along b": 1.71, "at 15° from c": 1.81}, "birefringence_at_long_wavelengths": 0.094, "birefringence_at_589_nm": 0.107, "abbe_number": 29, "onset_of_direct_absorption_at_1_per_μm_eV": 3.41, "onset_above_band_gap_eV": 0.05, "onset_of_direct_absorption_at_10_per_μm_eV": 4.5, "direct_absorption_at_589_nm_per_μm": 0, "efficiency_of_an_ideal_solar_cell_0.5_μm_thick_by_direct_absorption_percent": 0.7}, "ground_state": {"method": "r²SCAN+rVV10", "program": "dft", "energy_above_hull_meV_per_atom": 167, "magnetic_order": "antiferromagnetic", "kind_of_order_is_decided_in_this_method": false}, "notes_on_the_results": {"notes": ["Every transition is moved up by 1.76 eV, which makes the least direct gap 3.41 eV, as in HSE06. The band gap in HSE06 is 3.36 eV, and without phonons nothing is absorbed between the two.", "The transition across r²SCAN+rVV10's least direct gap, at the zone-boundary point k = (0.5, 0.5, −0.5), is weak: its Kane energy 2|p|²/m is 0.01 eV, as a mean over polarisations. The first transition at that point whose mean Kane energy is 1 eV or more lies 2.15 eV higher.", "Some polarisation reaches 1 per μm at 3.41 eV, and each has done so by 4.66 eV. But they don't all reach it at once until 4.95 eV.", "Up to 10 eV, the mean ε₂, smoothed by 0.1 eV, has peaks of 0.41 at 4.5 eV, 3.1 at 5.6 eV, 2.7 at 6.3 eV and 1.5 at 7.6 eV.", "The shift exceeds the gap that it corrects, so the strength of the absorption near the edge is uncertain. Where that absorption is strong, the index is uncertain too, even at long wavelengths. In a magnet one shift for all transitions is crude, and those within an ion's own shell, which colour many such crystals, are missing. Local fields, which are strong in a molecule or a molecular ion, would lower the index most along its bonds, and can halve the birefringence, though they hardly changed a carbonate's.", "The remaining notes are on the crystal's structure and ground state.", "The magnetic order is undecided, since the lowest states are too close to rank with confidence.", "The gap depends on the order: in r²SCAN+rVV10 and on the same k-points, another state, with a net moment of 1.0 μB per formula unit, has a gap that is 0.11 eV narrower."]}, "run_times": {"this_property": ["HSE06 single point with band energies (78 atoms, 12 k-points, bands at 7 k-points, spin-polarised): 1.7 min on 32 vCPUs (AMD EPYC).", "r²SCAN+rVV10 single point with independent-particle optics (78 atoms, 60 k-points, 300 bands, k·p interpolation between the k-points, spin-polarised): 5.9 min on 16 vCPUs (AMD EPYC).", "r²SCAN+rVV10 single point with independent-particle optics (78 atoms, 60 k-points, 1 k-point for the optics, 98 empty bands, spin-polarised): 6.9 min on 16 vCPUs (Intel Xeon).", "Together these used 4.3 vCPU-hours."]}}